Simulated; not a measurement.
{"formula": "Zr4Ru5Sn", "space_group": "P4/mmm", "property": "electric field gradients and quadrupole couplings", "method": {"name": "r²SCAN", "program": "dft", "known_error": "In our tests on 74 crystals, 83 quadrupole couplings of various elements lay typically 10% from the measured ones, and within 25% four times in five, though small ones can be far off."}, "notes": ["Spin–orbit coupling is left out, which can move the gradients at and beside Sn. In our tests it moved some heavy elements' by next to nothing, and Bi's in Bi₂Se₃ by over half."], "caution": "Some of these results are doubtful; see the notes after them.", "values": {"sites": null}, "structure": {"cell": {"a": 3.26, "c": 16.122}, "sites": [["Zr", "2g", 0, 0, 0.1007], ["Zr", "2g", 0, 0, 0.3034], ["Ru", "1c", 0.5, 0.5, 0], ["Ru", "2h", 0.5, 0.5, 0.2019], ["Ru", "2h", 0.5, 0.5, 0.4022], ["Sn", "1b", 0, 0, 0.5]], "relaxed_in": "r²SCAN", "starting_structure": "a calculated one from the Alexandria database"}, "ground_state": {"method": "r²SCAN", "program": "dft", "energy_above_hull_meV_per_atom": 71, "magnetic_order": "none"}, "notes_on_the_results": {"notes": ["The gradients are for atoms at rest. Vzz is the tensor's principal value of largest size, in 10²¹ V/m², and η its asymmetry. C_Q is the size of eQVzz/h, for ¹⁰¹Ru, which has spin 5/2 and Q = +460 mb (Stone, IAEA, INDC(NDS)-0833, 2021). A site's number counts its element's sites in the structure's order. None is given as a value, since a gradient at Ru didn't settle.", "At Ru1, Vzz = −0.76 along c and η = 0, so ¹⁰¹Ru has C_Q = 8.49 MHz and its highest NQR line at 2.55 MHz. A coarser mesh of k-points changes it by 12%.", "The gradient at Ru2 didn't settle, since its Vzz of about −0.21 changes by 0.05 on a coarser mesh of k-points.", "At Ru3, Vzz = −6.85 along c and η = 0, so ¹⁰¹Ru has C_Q = 76.2 MHz and its highest NQR line at 22.9 MHz.", "By Löwdin's projections, Ru1's d orbitals hold 7.43 electrons, and dxy + dx²−y² − (dxz + dyz)/2 − dz² is +0.01, with z along the axis of Vzz; Ru3's d orbitals hold 7.56 electrons, and dxy + dx²−y² − (dxz + dyz)/2 − dz² is −0.09, with z along the axis of Vzz. These counts move charge from anions to cations, so they compare only between sites with like neighbours, and to about 0.03 electron. A positive imbalance makes Vzz more positive, but uneven p orbitals, which aren't counted, often outweigh it.", "Vzz at other sites: Zr1 +0.54, Zr2 +2.05, Sn −9.12.", "At another element's site that isn't called unsure, a coarser mesh of k-points may change the gradient by up to a quarter, or by 0.04 × 10²¹ V/m² where it is small."]}, "run_times": {"this_property": ["r²SCAN single point with electric field gradients, 2 runs (10 atoms): 11 s (1,176 k-points) and 25 s (2,352 k-points) on 16 vCPUs.", "r²SCAN single point (10 atoms, 484 k-points): 21 s on 4 vCPUs (AMD EPYC).", "Together these used 11 vCPU-minutes."]}}